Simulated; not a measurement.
{"formula": "Y2IrAu3Al4", "space_group": "P-4m2", "property": "Bader charges", "method": {"name": "r²SCAN, with Bader's analysis of the density", "program": "our DFT code", "known_error": "In our tests on over 100 crystals, our DFT code's and VASP's mean charges of an element differed by 0.01 e in the median, and by about 0.3 e at most, in perchlorates, where our DFT code's match a calculation with all the electrons."}, "notes": ["Sites are numbered by element in the order of the structure's list, and are given only where an element's atoms differ by 0.05 e or more.", "A Bader charge is not an oxidation state: in a salt it's usually smaller, and in an alloy it also counts how the atoms share the space.", "Our own script averages the atoms' charges, and gives any maximum of the density on a bond between two like atoms of a non-metal or metalloid to those atoms.", "Electrons between the atoms, as in an electride, count as an atom's unless the density has a maximum there.", "The values leave out spin–orbit coupling."], "structure": {"cell": {"a": 4.22, "c": 10.61}, "sites": [["Y", "2g", 0, 0.5, 0.2455], ["Ir", "1a", 0, 0, 0], ["Au", "1b", 0.5, 0.5, 0], ["Au", "2g", 0, 0.5, 0.639], ["Al", "1c", 0.5, 0.5, 0.5], ["Al", "1d", 0, 0, 0.5], ["Al", "2g", 0, 0.5, 0.8723]], "relaxed_in": "r²SCAN", "starting_structure": "a calculated one from the Alexandria database"}, "values": {"mean_charges_e": {"Y": 1.79, "Ir": -2.32, "Au": -2.77, "Al": 1.76}, "charges_of_unlike_sites_e": {"Au1": -1.8, "Au2": -3.25, "Al1": 1.7, "Al2": 1.68, "Al3": 1.83}, "mean_basin_volumes_Å3": {"Y": 16.0, "Ir": 28.7, "Au": 32.5, "Al": 7.7}}, "ground_state": {"method": "r²SCAN", "program": "our DFT code", "energy_above_hull_meV_per_atom": 69, "magnetic_order": "none"}, "run_times": {"this_property": ["Our DFT code, r²SCAN single point with Bader charges (10 atoms, 486 k-points): 37 s on 4 vCPUs (Intel Xeon)."]}}